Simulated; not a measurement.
{"formula": "CaRh2Ge2", "space_group": "I4/mmm", "property": "orbital make-up of the electronic states", "method": {"name": "r²SCAN, with Löwdin's projections of the states", "program": "our DFT code", "known_error": "In our tests on 61 crystals, our DFT code and VASP agreed within 0.05 eV on a centre and 1 point on a share nine times in ten, but another choice of orbitals often changes a share by 10 to 60% of itself, and typically moves a centre by 0.1 eV, or by 0.3 for an early metal's d and 0.7 for a metal's p."}, "notes": ["Our DFT code projects the states on free atoms' orbitals, made orthogonal by Löwdin's method, and our own script averages over energy, so counts and shares are approximate.", "A shell's centre is the mean energy of the middle 80% of its filled states, over all its element's atoms, and its marks are the means around their 10% and 90% points. Its count includes its share of the bonds, so a formally empty shell has one too.", "Energies are from the Fermi level, and states are counted down to −12 eV, or −17 for Ge 4s and Ge 4p. A shell may have gaps between its marks, so its centre is a mean and needn't be a level. Weight in a distant band can pull a mark far out, and the centre too.", "Densities of states are of both spins, and are converged to about 5%, except beside narrow peaks and in dips. Those at the Fermi level are averaged over about 0.1 eV, so beside a steep edge they take in its tail.", "The rest of the states lies in shells that aren't named, such as most elements' outer s, or in no orbital, as between the atoms. Most metals' empty p shells aren't projected on, so their neighbours' counts and shares take in part of that weight.", "The empty d shell of Ca is projected on for the shares, and not for the counts.", "The d shell of Ca is wide enough to take in part of the neighbours' states, so its weight at the Fermi level can be too high."], "structure": {"cell": {"a": 4.141, "c": 10.425}, "sites": [["Ca", "2a", 0, 0, 0], ["Rh", "4d", 0, 0.5, 0.25], ["Ge", "4e", 0, 0, 0.3732]], "relaxed_in": "r²SCAN", "starting_structure": "a calculated one from the Materials Project"}, "values": {"filled_shells": {"Rh 4d": {"electrons_per_atom": 8.4, "centre_eV": -3.01, "lower_mark_eV": -5.1, "upper_mark_eV": -1.4}, "Ge 4s": {"electrons_per_atom": 1.5, "centre_eV": -9.3, "lower_mark_eV": -10.7, "upper_mark_eV": -3.8}, "Ge 4p": {"electrons_per_atom": 3.0, "centre_eV": -3.7, "lower_mark_eV": -6.0, "upper_mark_eV": -1.0}}, "states_at_the_fermi_level_per_eV_per_atom": 0.27, "mean_states_per_eV_per_atom_in_ranges_from_the_fermi_level": {"−1.5 to 0 eV": 0.39, "−0.3 to 0 eV": 0.27, "0 to 0.3 eV": 0.32, "0 to 1.5 eV": 0.51}, "shares_at_the_fermi_level_percent": {"Rh 4d": 41, "Ge 4p": 30, "Ca 3d": 14, "Ge 4s": 5, "the rest": 10}, "states_at_the_fermi_level_per_eV_per_atom_of_its_element": {"Ca 3d": 0.19, "Rh 4d": 0.28, "Ge 4s": 0.033, "Ge 4p": 0.21}}, "ground_state": {"method": "r²SCAN", "program": "our DFT code", "energy_above_hull_meV_per_atom": 0, "magnetic_order": "none"}, "notes_on_the_results": {"notes": ["Within 1.5 eV of the Fermi level the density of states, per eV and atom and averaged over about 0.1 eV, is highest (0.72) at +0.90 eV. Within 1.5 eV of the Fermi level it is lowest (0.26) at −0.10 eV."]}, "run_times": {"this_property": ["Our DFT code, r²SCAN single point with density of states, 2 runs (5 atoms, 9×9×9 k-mesh, 17×17×17 k-mesh for the density of states): 18 to 36 s each on 4 vCPUs (AMD EPYC).", "Of these, the runs added for the analysis of the shells used 72 vCPU-seconds.", "Of these, the runs added for the analysis of the Fermi level used 2.4 vCPU-minutes."]}}